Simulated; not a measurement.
{"material": "amorphous TiO₂", "defect": "Mo in place of Ti", "method": "These results are calculated by density functional theory, in the hybrid HSE06 unless a key names another functional. The film is modelled by 6 periodic cells, with no surface, which were chosen from 8 for a low energy and a wide gap. First the learned potential PET-MAD-S 1.6 quenched them from the melt at about 50 K/ps, with springs to keep hot anions from pairing. r²SCAN then aged each by keeping whichever of over 100 local disturbances lowered it, and r²SCAN+rVV10 relaxed it to zero stress. Plain r²SCAN then relaxed its atoms once more. Each site is a random Ti atom of a cell. The film only relaxes about the defect, and isn't melted or annealed with it, so an impurity that was there during growth may be bonded otherwise. Our plane-wave PAW DFT code relaxed each charge at fixed volume and spin, first in r²SCAN (500 eV) from distorted starts and from the neighbouring charges' structures, and then in HSE06 (450 eV) from the best of those, at Γ. Spin–orbit coupling and zero-point motion are left out. Charged cells have Kumagai and Oba's correction, and vertical levels that of Gake et al., both in our own code, with the film's dielectric constants from perturbation theory in r²SCAN, at Γ in one to three of its cells.", "known_error": "In our tests, mostly on vacancies, H and main-group guests in oxides and nitrides, a site's thermodynamic level in HSE06 moved by 0.05 eV in VASP at the same structures (root mean square), by 0.2 in a cell four times as large, and by 0.2 with 60% more starts, which moved a mean of six sites by 0.1. Most hardly moved, and a few by 1 eV or more. Those starts moved HSE06's vertical levels by 0.4 eV, and formation energies in both HSE06 and r²SCAN by 0.2, apart from two sites in Si₃N₄. Where we compared them, HSE06's gaps of such cells lay from about 1.5 eV under measured ones (SiO₂ and AlN) to about 1 over (Nb₂O₅), so whether a level near an edge is in a real film's gap isn't settled.", "check_against_measurements": "In HSE06, eleven vertical levels in amorphous oxides were 0.9 eV from measured absorption, photoemission and detrapping energies (root mean square), which misses our bar of 0.6, though an absorption also has the attraction that these leave out. The error in a change was 1.2 eV, against 2.1 for predicting none. HSE06's thermodynamic levels in two silicate glasses failed against redox potentials in melts: under 80% of pairs were in order, and changes were worse than predicting none. A melt compensates each charge and these cells don't, and the errors follow the defect's charge, by about 1 eV for each unit.", "definitions": "A level is the Fermi level at which two relaxed charges are equal in energy, whatever barrier lies between them. A vertical level keeps the atoms of its first charge, and has no attraction between electron and hole. Each method's edges are its own highest filled and lowest empty levels of the same cell with nothing added. They can be tail states, and they and the film's own traps can lie on the miscoordinated atoms that a fast quench leaves. U is the level at which a charge gains an electron less that at which it loses one. It is given only at sites where every carrier is on or beside the defect, and the spin on the Mo changes in both steps with no bond between anions made or broken, so its mean needn't be the difference of the mean levels. A carrier counts as spread if under about half of it lies in a sphere of 15 atoms' volume. So small a cell can't hold a shallow, hydrogen-like state. A state with no unpaired electron is spin-restricted. Each method has its own state of each charge, which is the lowest that it found, except that one with a spread carrier has to be 0.7 eV lower to count, and one with a carrier trapped elsewhere 0.5 eV. Charges that weren't tried can be lower, as the film itself can trap further carriers. A bond is any contact within 0.45 Å of the covalent radii's sum that no third atom bridges at over 80°. Formation energies have the Fermi level at the method's own valence edge, and exchange atoms with bcc Mo and ω-Ti. They leave out what the glass itself gained, where undoing the defect shows a gain. If the Mo held all the change, its formal valence would be the charge plus 4. An atom's spin or share is that in its Voronoi cell.", "charges_tried": ["+2", "+1", "0", "−1"], "site": "2 of 6", "place_angstrom": [4.94, 8.68, 2.54], "bonds_of_the_Ti_that_was_there_in_r2scan": "O at 1.76, O at 1.83, O at 1.94, O at 1.97, O at 2.01 Å", "the_host_cells_atoms_by_number_of_bonds_in_r2scan": {"O": {"2": 16, "3": 46, "4": 10}, "Ti": {"5": 8, "6": 26, "7": 2}}, "structure_before_relaxing_made_from_the_r2scan_host": {"lattice_angstrom": [[10.793, -0.065, -0.27], [-0.067, 10.968, -0.284], [-0.276, -0.288, 10.715]], "positions_angstrom": {"O1": [7.68, 6.9, 1.8], "O2": [7.91, 8.21, 5.47], "O3": [10.62, 1.47, -0.19], "O4": [2.48, 8.18, 9.56], "O5": [7.06, 0.1, 5.81], "O6": [9.34, 9.24, 10.44], "O7": [0.48, 2.34, 2.52], "O8": [8.64, 2.74, 4.87], "O9": [9.69, 10.28, 5.7], "O10": [10.11, 0.92, 4.14], "O11": [2.57, 9.88, 7.36], "O12": [8.84, 8.46, 7.78], "O13": [8.07, 4.98, 10.7], "O14": [4.33, 8.24, 6.93], "O15": [4.32, 9.82, 9.29], "O16": [4.97, 2.05, 4.67], "O17": [9.86, 8.01, 3.84], "O18": [8.25, 10.81, 8.24], "O19": [2.88, 0.3, 4.16], "O20": [3.62, 3.24, 7.32], "O21": [2.43, 6.11, 8.13], "O22": [8.29, 9.58, 2.93], "O23": [10.29, 6.23, 5.7], "O24": [3.7, 8.66, 4.06], "O25": [3.19, 6.56, 1.28], "O26": [7.42, 1.4, 3.32], "O27": [0.3, 3.58, 5.52], "O28": [8.16, 3.48, 1.76], "O29": [2.38, 2.29, 10.95], "O30": [8.43, 4.74, 6.47], "O31": [6.6, 2.62, 6.76], "O32": [1.12, 6.57, 0.01], "O33": [5.7, 4.17, 8.3], "O34": [7.05, 7.51, 9.61], "O35": [1.03, 5.68, 3.93], "O36": [1.36, 1.11, 6.26], "O37": [6.39, 9.19, 7.71], "O38": [5.96, 7.65, 3.84], "O39": [5.81, 10.2, 2.46], "O40": [5.01, 2.38, 9.98], "O41": [9.69, 2.17, 7.36], "O42": [9.18, 0.67, 1.75], "O43": [7.97, 2.4, 9.58], "O44": [7.0, 10.34, -0.1], "O45": [4.77, 6.48, 9.31], "O46": [5.75, 0.61, 8.55], "O47": [2.72, 3.16, 4.46], "O48": [0.59, 8.34, 7.14], "O49": [8.39, 5.83, 3.86], "O50": [1.73, 4.38, 1.92], "O51": [5.93, 4.85, 0.42], "O52": [4.22, 0.58, 0.74], "O53": [0.42, 10.17, 2.49], "O54": [2.4, 7.18, 5.72], "O55": [1.58, -0.3, 0.36], "O56": [0.13, 0.1, 8.54], "O57": [4.55, 3.57, 2.22], "O58": [5.46, 7.79, 1.02], "O59": [10.3, 5.99, 1.4], "O60": [1.02, 9.45, 4.84], "O61": [9.71, 6.04, 8.53], "O62": [3.93, 5.65, 4.1], "O63": [3.25, 9.34, 1.69], "O64": [4.84, 5.87, 6.65], "O65": [3.21, 4.57, 9.9], "O66": [4.19, 0.79, 6.79], "O67": [9.92, 4.03, 3.16], "O68": [1.45, 7.81, 3.03], "O69": [10.62, 3.69, 10.07], "O70": [6.11, 4.32, 4.86], "O71": [7.11, 6.44, 7.26], "O72": [6.73, 1.64, 0.95], "Ti73": [6.8, 1.71, 5.08], "Ti74": [9.37, 1.26, 8.88], "Ti75": [3.12, 1.49, 5.43], "Ti76": [2.88, 6.72, -0.52], "Ti77": [1.0, 2.9, 0.78], "Ti78": [0.69, 7.38, 4.84], "Ti79": [9.46, 4.66, 4.98], "Ti80": [4.55, 10.14, 7.52], "Ti81": [5.34, 11.38, 10.14], "Ti82": [0.75, 10.3, 6.89], "Ti83": [3.88, 4.9, 8.06], "Ti84": [4.17, 7.09, 5.09], "Ti85": [10.0, 9.93, 3.7], "Ti86": [7.85, 7.73, 3.62], "Ti87": [5.73, 7.37, 8.01], "Ti88": [4.15, 3.65, 0.41], "Ti89": [9.19, 2.19, 3.0], "Ti90": [4.51, 3.84, 3.96], "Ti91": [1.5, 6.31, 1.97], "Ti92": [8.02, 9.75, 6.44], "Ti93": [6.54, 4.63, 6.6], "Ti94": [3.15, 10.07, -0.01], "Ti95": [9.02, 6.75, 7.08], "Ti96": [10.62, 10.78, 0.53], "Ti97": [1.13, 3.84, 3.64], "Ti98": [7.22, 3.37, 0.14], "Ti99": [9.9, 5.3, 10.18], "Ti100": [7.38, 0.04, 2.01], "Ti101": [5.18, 2.3, 7.91], "Ti102": [2.29, 7.95, 7.55], "Ti103": [6.54, 6.63, 0.21], "Ti104": [10.45, 1.89, 5.76], "Ti105": [2.18, 9.62, 3.31], "Ti106": [7.88, 9.18, 9.34], "Ti107": [8.73, 5.3, 2.02], "Mo108": [4.94, 8.68, 2.54]}}, "gap_in_hse06_ev": 4.27, "gap_in_r2scan_ev": 3.01, "levels": [{"charges": "+2/+1", "above_valence_edge_in_hse06_ev": 2.96, "below_conduction_edge_in_hse06_ev": 1.31, "above_valence_edge_in_r2scan_ev": 2.29}, {"charges": "+1/0", "above_valence_edge_in_hse06_ev": 3.45, "below_conduction_edge_in_hse06_ev": 0.82, "above_valence_edge_in_r2scan_ev": 2.75}, {"charges": "0/−1", "above_valence_edge_in_hse06_ev": 3.62, "below_conduction_edge_in_hse06_ev": 0.65, "above_valence_edge_in_r2scan_ev": 2.9, "notes_on_hse06": ["Here a carrier lies mainly on the film's atoms beyond the defect's first neighbours at charge −1, in a trap that the film has anyway or that the defect made."]}], "vertical_levels": [{"from_charge": "+2", "to_charge": "+1", "above_valence_edge_in_hse06_ev": 3.91, "below_conduction_edge_in_hse06_ev": 0.36}, {"from_charge": "+1", "to_charge": "+2", "above_valence_edge_in_hse06_ev": 1.83, "below_conduction_edge_in_hse06_ev": 2.44}, {"from_charge": "0", "to_charge": "+1", "above_valence_edge_in_hse06_ev": 2.43, "below_conduction_edge_in_hse06_ev": 1.84}], "u_by_charge_in_hse06_ev": {"+1": 0.49}, "states_in_hse06": [{"charge": "+2", "unpaired_electrons": 0, "lowest_of_the_charges_tried_at_fermi_levels": "below 2.96 eV", "formation_energy_in_r2scan_ev": -0.76, "correction_included_in_hse06_ev": 0.33, "bonds_of_the_added_Mo": "O at 1.72, O at 1.75, O at 1.81, O at 1.97, O at 1.98 Å", "unpaired_electrons_tried_in_either_method": [0], "starts": {"HSE06": 1, "r²SCAN": 6}, "largest_force_ev_per_angstrom": 0.023, "relaxed_positions_of_atoms_that_moved_over_0.15_angstrom": {"O2": [7.75, 8.32, 5.33], "O38": [5.93, 7.65, 3.69], "O48": [0.6, 8.4, 7.34], "Ti84": [4.0, 7.03, 5.21], "Ti100": [7.52, 0.09, 1.93], "Ti103": [6.67, 6.53, 0.15]}}, {"charge": "+1", "unpaired_electrons": 1, "carriers": "on or beside the defect", "lowest_of_the_charges_tried_at_fermi_levels": "above 2.96 eV and below 3.45 eV", "formation_energy_in_r2scan_ev": 1.53, "correction_included_in_hse06_ev": 0.13, "bonds_of_the_added_Mo": "O at 1.71, O at 1.87, O at 1.93, O at 1.94, O at 2.01 Å", "atoms_with_most_spin": [{"atom": "Mo108", "spin": 0.71}], "unpaired_electrons_tried_in_either_method": [1], "starts": {"HSE06": 1, "r²SCAN": 7}, "largest_force_ev_per_angstrom": 0.012, "relaxed_positions_of_atoms_that_moved_over_0.15_angstrom": {"Ti100": [7.51, 0.1, 1.94]}}, {"charge": "0", "unpaired_electrons": 2, "carriers": "on or beside the defect", "lowest_of_the_charges_tried_at_fermi_levels": "above 3.45 eV and below 3.62 eV", "formation_energy_in_r2scan_ev": 4.28, "bonds_of_the_added_Mo": "O at 1.81, O at 1.86, O at 1.93, O at 2.03, O at 2.07 Å", "atoms_with_most_spin": [{"atom": "Mo108", "spin": 1.33}, {"atom": "Ti100", "spin": 0.12, "from_the_added_atom_angstrom": 3.5, "bonds": "O at 1.85, O at 1.88, O at 1.92, O at 1.97, O at 2.06, O at 2.09 Å"}], "other_minima": [{"uncorrected_energy_over_this_in_hse06_ev": 0.17, "unpaired_electrons": 0}], "unpaired_electrons_tried_in_either_method": [0, 2], "starts": {"HSE06": 2, "r²SCAN": 10}, "largest_force_ev_per_angstrom": 0.02}, {"charge": "−1", "unpaired_electrons": 3, "carriers": "some trapped elsewhere in the film", "lowest_of_the_charges_tried_at_fermi_levels": "above 3.62 eV", "formation_energy_in_r2scan_ev": 7.18, "correction_included_in_hse06_ev": -0.06, "bonds_of_the_added_Mo": "O at 1.80, O at 1.86, O at 1.93, O at 2.03, O at 2.07 Å", "atoms_with_most_spin": [{"atom": "Mo108", "spin": 1.33}, {"atom": "Ti89", "spin": 0.73, "from_the_added_atom_angstrom": 6.2, "bonds": "O at 2.01, O at 2.03, O at 2.04, O at 2.05, O at 2.09, O at 2.09, O at 2.18 Å"}, {"atom": "Ti100", "spin": 0.12, "from_the_added_atom_angstrom": 3.5, "bonds": "O at 1.84, O at 1.87, O at 1.89, O at 2.02, O at 2.07, O at 2.10 Å"}], "other_minima": [{"uncorrected_energy_over_this_in_hse06_ev": 0.11, "unpaired_electrons": 1}], "unpaired_electrons_tried_in_either_method": [1, 3], "starts": {"HSE06": 2, "r²SCAN": 12}, "largest_force_ev_per_angstrom": 0.038, "relaxed_positions_of_atoms_that_moved_over_0.15_angstrom": {"O48": [0.61, 8.39, 7.28]}}]}